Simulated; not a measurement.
{"formula": "DyAu3Al7", "space_group": "R-3c", "property": "plasma frequency and Fermi velocity", "method": {"name": "r²SCAN", "program": "Our DFT code and BoltzTraP2 26.3.1", "known_error": "In our tests on 28 metals, its plasma frequencies missed the measured ones by 13% in the median and were mostly too high, most of all in the magnets Fe and FeSn, at 1.7 and 2.6 times the measured."}, "notes": ["BoltzTraP2 interpolated the bands from 65 irreducible k-points. The sums over the Fermi surface are at 300 K, without spin–orbit coupling. The plasma frequency is Drude's, unscreened. All electrons are taken to have one mean free path λ, which isn't calculated. Correlations that make electrons heavier are left out.", "The remaining notes are on the crystal's structure and ground state.", "Dy is calculated as trivalent, with its 4f electrons held in the core, so their moment and levels are left out. Its PAW file is pslibrary's, regenerated with an added f projector that was set by agreement with VASP.", "The ground state's values with spin–orbit coupling are our DFT code's without it, plus the changes that VASP finds in r²SCAN, since our DFT code can't add it with our PAW files that hold 4f electrons in the core."], "structure": {"cell": {"a": 8.048, "c": 20.946}, "sites": [["Dy", "6b", 0, 0, 0], ["Au", "18e", 0.3251, 0, 0.25], ["Al", "6a", 0, 0, 0.25], ["Al", "36f", 0.01, 0.205, 0.1371]], "relaxed_in": "r²SCAN", "starting_structure": "a measured one from the Crystallography Open Database"}, "values": {"plasma_frequency_eV": 3.56, "rms_fermi_velocity_1e5_m_per_s": 6.98, "resistivity_times_mean_free_path_1e-16_ohm_m2": 28.6, "lowest_plasma_frequency_eV": 2.13, "highest_plasma_frequency_eV": 4.08, "resistivity_times_mean_free_path_along_best_axis_1e-16_ohm_m2": 22.3, "resistivity_times_mean_free_path_along_worst_axis_1e-16_ohm_m2": 65.6}, "ground_state": {"method": "r²SCAN", "program": "our DFT code", "energy_above_hull_meV_per_atom": 0, "magnetic_order_without_4f_moments": "none"}, "notes_on_the_results": {"notes": ["The plasma frequency is 4.08 eV in the ab plane and 2.13 along c, with a root mean square of 3.56. On their own k-mesh, these sums have 0.18 states per eV and atom at the Fermi level.", "The resistivity times λ is 22.3 × 10⁻¹⁶ Ω m² in the ab plane and 65.6 along c, with a harmonic mean of 28.6."]}, "run_times": {"this_property": ["Our DFT code, r²SCAN single point with band energies, 3 runs (22 atoms, 5×5×5 k-mesh): from 12 s (bands at 65 k-points) to 54 s (bands at 320 k-points) on 16 vCPUs (AMD EPYC), summing to 81 s.", "BoltzTraP2, band interpolation and Boltzmann transport, 2 runs (22 atoms, 5 bands): 6 s (32 irreducible k-points) and 6 s (65 irreducible k-points) on 4 vCPUs (AMD EPYC).", "Together these used 22 vCPU-minutes."]}}